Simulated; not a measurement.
{"formula": "BiCuPdSe3", "space_group": "P2_12_12_1", "property": "point defect", "of": {"defect": "Pd on Cu's site"}, "method": {"name": "DD-RSH-CAM supercell at one k-point, with the atoms held where r²SCAN left them after a search in PBEsol, and corrected for its size", "program": "VASP 6.6.1, with our DFT code for the band gap and the permittivities, our DFT code for the step to the valence-band top, and pydefect 0.10.1 for the correction", "known_error": "This sort of defect wasn't checked systematically, but donors' levels deeper than 0.1 eV were 0.4 eV from measured ones on average, and anion vacancies' 0.2 eV. Any check of this hybrid's levels against measurement, here or in the notes, used r²SCAN's step from the supercell's highest filled level to the valence-band top. None was repeated with the hybrid's own step, which is used here. That step is calculated in our DFT code, and is taken to be the same in VASP."}, "notes": ["Charges from +3 to −1 were calculated, in a supercell of 48 atoms whose images lie 9.5 Å apart. There, at one mean-value k-point, away from Γ, VASP relaxed 17 defect structures with PBEsol, and then, with r²SCAN, the best at each charge that the defect held. A relaxation stops, often at its first step in the second functional, once it is predicted to gain under 4 meV more in the first or 8 meV in the second, and that gain is counted. One that runs out of steps may have up to 50 meV left. The size correction (after Kumagai and Oba) uses a static permittivity of 29 to 35 by axis, from our DFT code's perturbation theory with r²SCAN. That functional gives this crystal a direct gap of only 0.53 eV, so the permittivity is a rough one, from a coarse k-mesh that avoids the points of high symmetry.", "Where Pd has a partly filled d or f shell, its levels are less sure, since its structures and spins come from semilocal functionals, and a hybrid too can misplace such a shell.", "Each charge's spin was chosen at a k-point that splits degenerate levels, and in PBEsol unless another came close there, so a higher one may be the true one. Only the nearest neighbours are listed, so longer bonds may be left out.", "The remaining notes are on the crystal's structure and ground state.", "r²SCAN puts Cu's and Ag's filled d levels too high, so such a compound's gap is typically 0.6 to 1.1 eV too narrow, and can close."], "caution": "Some of these results are doubtful; see the notes after them.", "values": {"host_band_gap_eV": 1.03, "stable_charges": [1, 0, -1], "transition_levels": [{"charges": "+1/0", "above_valence_band_eV": 0.42, "below_conduction_band_eV": 0.62}, {"charges": "0/-1", "above_valence_band_eV": 0.57, "below_conduction_band_eV": 0.46}]}, "structure": {"cell": {"a": 5.125, "b": 8.054, "c": 13.437}, "sites": [["Bi", "4a", 0.0879, 0.1216, 0.1326], ["Cu", "4a", 0.0301, 0.1147, 0.4393], ["Pd", "4a", 0.0068, 0.6342, 0.7503], ["Se", "4a", 0.2284, 0.1331, 0.9124], ["Se", "4a", 0.2331, 0.6331, 0.9142], ["Se", "4a", 0.2463, 0.3822, 0.7026]], "relaxed_in": "r²SCAN", "starting_structure": "a measured one from the Crystallography Open Database"}, "ground_state": {"method": "r²SCAN", "program": "our DFT code", "energy_above_hull_meV_per_atom": 0, "magnetic_order": "none"}, "notes_on_the_results": {"notes": ["Those differ slightly, which adds to the error of any difference between the runs, and can by itself fail a check.", "VASP then ran DD-RSH-CAM on five of the defect's structures and on the perfect cell, with the atoms held. Those are the states that were stable in r²SCAN or might become so, with any other spin that lay lowest in PBEsol but that neither of the two could hold, and the hybrid hasn't tested any other charge. The valence-band top is the perfect cell's highest level, moved by DD-RSH-CAM's own step from its k-point to the true top, and the gap of 1.0 eV is DD-RSH-CAM's by our DFT code. These values leave out spin–orbit coupling, which narrows the ground state's gap by 0.09 eV. The step from the perfect cell's highest filled level to the valence-band top is 0.13 eV, by two DD-RSH-CAM runs in our DFT code on r²SCAN's structures: the perfect supercell at its one k-point, and the crystal's own cell on a k-mesh. Having only one k-point shifts that level, usually downwards through the exact exchange, and counting the step from it cancels that error. DD-RSH-CAM's share of exact exchange falls from 100% at short range to 4% at long range, which is the inverse of the crystal's electronic permittivity, and is half way between at 0.4 Å. Where a band edge is made of d levels whose shell isn't full, DD-RSH-CAM's gap can be far too wide: by 1 to 3 eV in the monoxides from MnO to NiO (Liu et al., 2020, J. Phys.: Condens. Matter 32, 015502). In our tests it is 0.7 eV too wide in TiO₂, whose shell is empty, and in LiCoO₂, whose cobalt has no moment, it is 6.5 eV where HSE06 gives 4.2. In our tests DD-RSH-CAM gives Cu₂O its measured gap, but makes those of CuCl, CuBr and CuI 0.5 to 0.8 eV too wide.", "As the Fermi level rises through the gap, the defect's charge goes from +1 to 0, then −1. (+1/0) lies 0.42 eV above the valence-band top and 0.62 eV below the conduction-band bottom. (0/−1) lies 0.57 eV above the valence-band top and 0.46 eV below the conduction-band bottom.", "Counting from the valence-band top, the study from r²SCAN's energies, in HSE06's gap of 1.0 eV, has (+1/0) at 0.44 eV; (0/−1) at 0.60 eV. That puts (+1/0) 0.56 eV and (0/−1) 0.40 eV below HSE06's conduction-band bottom.", "At a charge of +1, with two unpaired electrons and 45% of the atoms' spin on one Pd, it has 4 Se at 2.46 to 2.49 Å, where Cu had 4 Se at 2.39 Å. At a charge of 0, with one unpaired electron and 56% of the atoms' spin on one Pd, it has 4 Se at 2.44 to 2.60 Å, where Cu had 4 Se at 2.39 Å, and lies 0.3 Å off the site. At a charge of −1, it has 4 Se at 2.44 to 2.60 Å, where Cu had 4 Se at 2.39 Å, and lies 0.4 Å off the site.", "In DD-RSH-CAM some of the charge is in a band at a charge of +2, so that state is left out.", "At a charge of +3, DD-RSH-CAM leaves a force of 0.7 eV/Å, net of any in the perfect cell, on an atom of a localised state that misses being stable by 0.22 eV, so that state might gain up to some tenths of an eV by relaxing.", "These further numbers aren't settled. A state at a charge of +2 isn't counted, since some of the charge is in a band. If it is counted, then by DD-RSH-CAM's own states, at +3, +2, +1, 0 and −1, (+2/+1) lies 0.09 eV above the valence-band top. The energy of so spread a hole depends on the cell. At its one k-point, the perfect crystal's highest filled level lies 0.13 eV below the valence-band top, and the hole gains up to 0.09 eV by exchange with itself.", "The charge 0 is stable by only 0.07 eV, which is within this method's error, so it may not be stable at all.", "The remaining notes are on the crystal's structure and ground state.", "The ground state's band edges weren't searched for again with spin–orbit coupling, so its gap with that may be too wide."]}, "run_times": {"this_property": ["Our DFT code, r²SCAN DFPT permittivity and Born charges with their ground state (24 atoms, 72 k-points, 200-point k-mesh for the density and further k-points of its own for the field's response): 13 min on 16 vCPUs (AMD EPYC).", "Our DFT code, RPA@r²SCAN dielectric matrix at one q-point with its ground state (24 atoms, 2 k-points, 2,314 empty bands, 100 eV screening cutoff): 81 s on 16 vCPUs (AMD EPYC).", "Our DFT code, DD-RSH-CAM single point (24 atoms, 30 k-points): 6.5 min on 32 vCPUs (AMD EPYC).", "Our DFT code, DD-RSH-CAM's screened stand-in single point with band energies (24 atoms, 30 k-points, bands at 9 k-points): 13 min on 32 vCPUs (AMD EPYC).", "Our DFT code, HSE06 single point with band energies (24 atoms, 30 k-points, bands at 9 k-points): 12 min on 32 vCPUs (AMD EPYC).", "Our DFT code, r²SCAN single point with band energies (24 atoms, 54 k-points, bands at 4 k-points): 23 s on 16 vCPUs (AMD EPYC).", "Our DFT code, r²SCAN DFPT permittivity and Born charges with their ground state (24 atoms, 30 k-points): 36 min on 16 vCPUs (AMD EPYC).", "Our DFT code, r²SCAN DFPT Γ-point phonons with their ground state (24 atoms, 30 k-points): 6.2 h on 16 vCPUs (AMD EPYC).", "pydefect, finite-size charge corrections, 22 runs: 2 to 3 s each on 4 vCPUs (AMD EPYC), summing to 50 s.", "Our DFT code, DD-RSH-CAM single point of the perfect supercell for the step to the valence-band top (48 atoms, 1 k-point): 19 s on 16 vCPUs (Intel Xeon).", "Our DFT code, DD-RSH-CAM single point with band edges for the step to the valence-band top (24 atoms, 30 k-points): 1.9 min on 16 vCPUs (Intel Xeon).", "Its runs, timed or not, include those on the perfect crystal, and the semilocal search for the defect's structures."]}}